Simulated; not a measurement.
{"title": "Diffusion of K through Mo₃Al, by Mo vacancies", "series": ["Guests in Mo₃Al, on the Mo site", "K in intermetallic compounds, on a host atom's site"], "method": "Plane-wave PAW DFT in our DFT code, in a neutral periodic cell of the ideal crystal, of fixed size, at 0 K, with no zero-point energy or spin–orbit coupling. The learned potential PET-MAD-S 1.6 proposed starting structures, and gives none of the values. r²SCAN relaxed them with quicker settings: a 2×2×2 k-mesh, a smearing of 0.2 eV, coarser grids, larger cores for a host's late metals, and plane waves that fade out around 390 eV. r²SCAN's energies are single points at those structures, on a 5×5×5 mesh (interpolated from a coarser one) with that cutoff at 450 eV and a search for lower electronic and magnetic states, and are extrapolated from a smearing of 0.1 eV to none. PBEsol, RPBE and optB86b-vdW gave single points on the coarse mesh, with spin only where r²SCAN has moments and with those structures stretched to each one's own lattice, and take r²SCAN's correction for the mesh.", "search": "The potential found 9 forms and tried 64 paths between them. r²SCAN then made 21 relaxations, screened the saddles that could matter by single points, and made 16 climbing-image elastic bands, from bent starts. No saddle's vibrations were calculated. The search allows one vacancy, within 4.7 Å of the guest, and at most one host atom on a wrong site, so it leaves out clusters of vacancies. This is diffusion through the perfect lattice, while in a real film grain boundaries are often much faster.", "definitions": "The migration barrier is the highest saddle of the lowest path found on which the guest can travel without end, over the defect's lowest form. The pair has to travel as a whole, so the vacancy must also get round the guest, or leave it and come back. A binding energy is positive where the two attract. The activation energies are the highest saddle over the lone guest on its site, with and without the cost of making the vacancy, and hold at low temperature while few guests are paired. But where a vacancy costs less than the binding energy, most guests on these sites are paired in equilibrium, so the one with equilibrium vacancies counts from the pair, and equals the migration barrier. Clusters aren't allowed for. A guest that prefers another sort of site has to pay that difference too. A removed host atom goes to a reservoir at either of two limits. Each is where the host meets that pure element (body-centred cubic Mo; face-centred cubic Al) or, if that comes first, where the other element's vacancies cost nothing. Each method has its own limits, which are named as in r²SCAN. These are outer bounds, which ignore antisites, the host's other compounds and any that the guest would form. A relaxation volume is by how much the defect would swell a free crystal, and directions are on the conventional cell's three axes.", "known_errors": "Against measurements, the main method's activation energies with equilibrium vacancies, taken at a pure element's chemical potential or midway between the two and not at these records' narrower limits, were 51% off on average (2.25 eV, and at worst 101% too high, for Mo in MoSi₂) for 10 cases in TiC, ZrC, NbC, NiAl, MoSi₂, TiSi₂, CoSi₂ and TiN, and 9 were too high. That misses our mark for the values. The other functionals erred alike. The cell's size and the search's limits explain a part. The rest, which wasn't tested, is probably that real samples are off stoichiometry, and diffuse by clusters of defects or along boundaries. So diffusion in a real film may be many decades faster. The barrier wasn't checked apart from the other terms. In tests, a final mesh 1.6 times as dense moved 9 barriers by 0.01 eV on average (0.4% of their size, and 0.03 eV at most), and 21 vacancies' formation energies by 0.03 eV on average (1.4% of their size, and 0.13 eV at most). Cells of twice the size moved 14 barriers by 0.09 eV on average (3.0% of their size, and 0.39 eV at most), and 12 vacancies' formation energies by 0.07 eV on average (2.3% of their size, and 0.29 eV at most). VASP in our DFT code's place moved 7 barriers by 0.01 eV on average (0.3% of their size, and 0.02 eV at most), and 4 vacancies' formation energies by 0.01 eV on average (0.3% of their size, and 0.02 eV at most). The search can miss a lower path or form. Of 53 routes that a test searched again, twice as hard and with other potentials, 4 ended with a saddle or a resting form over 0.1 eV lower, and 2 with one that much higher, by up to 23% of the barrier. Binding energies are less sure in proportion. The denser mesh moved 7 of them by 0.03 eV on average (9% of their size, and 0.06 eV at most), and the larger cells moved 10 by 0.04 eV (10%, and 0.14 eV at most).", "host": {"name": "Mo₃Al", "structure": "Cr₃Si type (A15)", "space_group": "Pm-3n (223)", "r²SCAN lattice constants, Å": [4.947, 4.947, 4.947], "r²SCAN bulk modulus, GPa": 235, "supercell": "128 sites, at least 13.99 Å from their images", "formation energy, eV per atom": {"r²SCAN": -0.26, "PBEsol": -0.24, "RPBE": -0.23, "optB86b-vdW": -0.23}, "r²SCAN mean Bader charges, e": {"Mo": -0.39, "Al": 1.18}, "r²SCAN chemical potentials, in eV from the pure elements'": {"Mo-rich": {"Mo": 0.0, "Al": -1.03}, "Al-rich": {"Mo": -0.34, "Al": 0.0}}}, "values": {"migration barrier, eV": {"r²SCAN": 4.83, "PBEsol": 4.69, "RPBE": 4.55, "optB86b-vdW": 4.57}, "vacancy's formation energy, eV": {"against pure Mo": {"r²SCAN": 3.36, "PBEsol": 3.35, "RPBE": 3.05, "optB86b-vdW": 3.2}, "Mo-rich": {"r²SCAN": 3.36, "PBEsol": 3.35, "RPBE": 3.05, "optB86b-vdW": 3.2}, "Al-rich": {"r²SCAN": 3.02, "PBEsol": 3.03, "RPBE": 2.74, "optB86b-vdW": 2.9}}, "activation energy with equilibrium vacancies, eV": {"Mo-rich": {"r²SCAN": 5.44, "PBEsol": 5.54, "RPBE": 4.97, "optB86b-vdW": 5.26}, "Al-rich": {"r²SCAN": 5.1, "PBEsol": 5.22, "RPBE": 4.67, "optB86b-vdW": 4.96}}, "binding energy of the lowest pair, eV": {"r²SCAN": 2.75, "PBEsol": 2.51, "RPBE": 2.63, "optB86b-vdW": 2.51}, "activation energy at a fixed concentration of vacancies, eV": {"r²SCAN": 2.08, "PBEsol": 2.19, "RPBE": 1.92, "optB86b-vdW": 2.05}, "r²SCAN binding energy of a pair 4.63 Å apart, partly with the quicker settings, eV": -0.03, "the path's highest hop that moves the guest": {"in which": "an atom of Mo moves 3.4 Å and the guest moves 1.17 Å", "its top over the lowest pair, eV": {"r²SCAN": 4.83, "PBEsol": 4.69, "RPBE": 4.55, "optB86b-vdW": 4.57}}, "directions": "That barrier is for travel along [0 1 0] or any equivalent. A vacancy that goes further than 4.7 Å from the guest wasn't tried, and might open more directions at that barrier.", "migration barrier in all three dimensions (an upper bound), eV": {"r²SCAN": 5.46, "PBEsol": 5.26, "RPBE": 5.14, "optB86b-vdW": 5.13}, "agreement": "r²SCAN, PBEsol, RPBE and optB86b-vdW put the migration barrier from 4.55 to 4.83 eV, a spread of 6% of r²SCAN's value."}, "rates": {"about": "Each is log₁₀ of a rate in s⁻¹, as ν exp(−E/kT) with that functional's energy. ν is 4.5 THz, the frequency in a sine-shaped well of the limiting hop's r²SCAN height, length and mass. That leaves out the entropy and the number of equivalent hops, which can add two or more decades, and an error of 0.1 eV is 0.75 decades at 400 °C.", "one pair's passages over the highest saddle": {"100 °C": {"r²SCAN": -52.6, "PBEsol": -50.8, "RPBE": -48.8, "optB86b-vdW": -49.0}, "400 °C": {"r²SCAN": -23.5, "PBEsol": -22.5, "RPBE": -21.4, "optB86b-vdW": -21.5}, "800 °C": {"r²SCAN": -10.0, "PBEsol": -9.4, "RPBE": -8.7, "optB86b-vdW": -8.8}}}, "the lowest form, in r²SCAN": {"form": "The guest lies off the sites, 1.23 Å from the nearest. Empty sites: Mo (1.2 Å from the guest), Mo (1.2 Å from the guest).", "guest's nearest atoms' distances, Å": {"Al": [2.71, 2.71, 3.45, 3.45, 3.46, 3.46], "Mo": [2.95, 2.95, 2.95, 2.95]}, "guest's Bader charge, e": 0.55, "guest's Bader volume, Å³": 14.9, "guest's moment, μB": 0.0, "relaxation volume, Å³": 6.7, "atoms around the guest (x y z from it, Å)": "Al 0.00 0.00 -2.71; Al 0.00 0.00 2.71; Mo 0.00 -2.68 1.24; Mo 0.00 -2.68 -1.24; Mo 0.00 2.68 -1.24; Mo 0.00 2.68 1.24; Al 2.44 -2.45 0.00; Al 2.44 2.45 0.00; Al -2.44 2.45 0.00; Al -2.44 -2.45 0.00"}, "the highest saddle, in r²SCAN": {"on a hop in which": "an atom of Mo moves 3.4 Å and the guest moves 1.17 Å", "guest's nearest atoms' distances, Å": {"Mo": [2.5, 2.75, 3.02, 3.02, 3.15, 3.17, 3.2, 3.25], "Al": [2.77, 2.9, 2.9, 3.0]}, "guest's moment, μB": 0.0, "relaxation volume, Å³": 10.3, "atoms around the guest (x y z from it, Å)": "Mo 2.01 -1.25 0.81; Mo -2.75 -0.09 0.06; Al 0.98 -0.07 -2.59; Al -1.55 2.44 0.04; Al 0.92 0.05 2.75; Al -1.50 -2.60 0.05; Mo 0.96 2.59 -1.21; Mo 0.96 2.56 1.28; Mo 1.07 -2.73 -1.15; Mo -1.55 1.17 -2.50; Mo -1.54 -1.32 -2.48; Mo -1.58 1.19 2.58; Mo -1.56 -1.30 2.57"}, "path": {"about": "Energies here are r²SCAN's with the quicker settings, over form A, which is the lowest with the final ones. These hops can be repeated without end, and each round advances the guest by 2.47 Å along [0 1 0] on average.", "forms": {"A": {"energy, eV": 0.0, "form": "The guest lies off the sites, 1.23 Å from the nearest. Empty sites: Mo (1.2 Å from the guest), Mo (1.2 Å from the guest)."}, "B": {"energy, eV": 1.87, "form": "The guest is on a site of Mo, 0.69 Å from its centre. Empty site: Mo (2.3 Å from the guest)."}}, "hops": [{"from": "A", "to": "B", "in which": "an atom of Mo moves 3.4 Å and the guest moves 1.17 Å", "top, eV": 4.8}, {"from": "B", "to": "B", "in which": "the guest moves 1.66 Å", "top, eV": 1.98}, {"from": "B", "to": "A", "in which": "an atom of Mo moves 3.4 Å and the guest moves 1.17 Å", "top, eV": 4.8}]}, "run_times": ["r²SCAN relaxation of the perfect supercell, in our DFT code (128 atoms): 73 s on 16 vCPUs (AMD EPYC).", "r²SCAN single points at the full cutoff, on the fine mesh with a search for lower electronic states, and on the coarse mesh, in our DFT code, 6 runs (127 to 128 atoms): 38 to 54 s each on one H100.", "single points in PBEsol, RPBE, optB86b-vdW, in our DFT code, 4 runs (127 to 128 atoms): 11 to 22 s each on one H100.", "relaxations of a reference crystal or molecule in each functional, in our DFT code, 8 runs (1 to 8 atoms): 5 to 21 s each on 8 vCPUs (AMD EPYC).", "a search for forms and paths with the learned potential PET-MAD-S 1.6, which only proposes structures (127 atoms): 1,442 s on 8 vCPUs (AMD EPYC).", "a stretch of the search for the lowest path, which is many r²SCAN relaxations and elastic bands, in our DFT code (127 atoms): 589 s on one H100.", "a search for single sites' forms with the learned potential PET-MAD-S 1.6, which only proposes structures, 2 runs (127 to 128 atoms): 80 to 300 s each on 4 vCPUs (AMD EPYC).", "r²SCAN relaxations of one site, in our DFT code, 2 runs (127 to 128 atoms): 139 to 239 s each on 8 vCPUs (AMD EPYC, AMD EPYC 9755)."]}